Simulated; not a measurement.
{"formula": "La2NiCuGe4", "space_group": "Amm2", "property": "surface energy and work function", "of": {"face": "(0 0 1)", "terminations": ["La, with Ge at 1.23 Å beneath it as cut", "Cu, with 2 Ge at 1.27 Å beneath it as cut"]}, "method": {"name": "r²SCAN on a slab", "program": "dft", "known_error": "In our r²SCAN tests, work functions were 0.2 eV too low on average and up to 0.7 (37 faces of 16 crystals), and five elements' mean surface energies within 21% of measurement; compounds' are untested."}, "notes": ["The surface stress is rough: in our test on one face of a metal, it went from 0.8 to 1.9 N/m with the mesh and the thickness.", "The slab's two sides differ, so its energy and stress are their means, and any pair of numbers is in the order of the terminations.", "The slab is bare and stoichiometric. A learned potential (PET-OMat) chose its cut and starting positions, from which r²SCAN relaxed it, with its middle held. A reconstruction may have been missed, and no other thickness was tried."], "values": {"mean_surface_energy_J_per_m2": 1.5, "work_function_eV": [2.15, 4.54], "mean_tensile_surface_stress_averaged_over_directions_N_per_m": 1.2, "outer_atoms_move_out_from_slab_middle_A": [{"La": -0.35}, {"Cu": -0.1}]}, "structure": {"cell": {"a": 4.252, "b": 4.345, "c": 17.043}, "sites": [["La", "2a", 0, 0, 0], ["La", "2b", 0.5, 0, 0.2154], ["Ni", "2a", 0, 0, 0.794], ["Cu", "2b", 0.5, 0, 0.432], ["Ge", "2a", 0, 0, 0.3569], ["Ge", "2a", 0, 0, 0.655], ["Ge", "2b", 0.5, 0, 0.572], ["Ge", "2b", 0.5, 0, 0.8578]], "relaxed_in": "r²SCAN", "starting_structure": "a calculated one from the Open Quantum Materials Database", "slab": {"atoms": 16, "thickness_A": 17.0, "surface_cell": {"a": 4.25, "b": 4.35, "gamma": 90.0}}}, "ground_state": {"method": "r²SCAN", "program": "dft", "energy_above_hull_meV_per_atom": 0, "magnetic_order": "none"}, "notes_on_the_results": {"notes": ["The cut breaks 21.6 La–Cu (3.25 Å), 21.6 La–Ge (3.22 to 3.27 Å) and 5.4 Cu–Ge (2.39 Å) bonds per nm², for the two new faces together.", "Another cut of this face gives 1.43 J/m², as the mean of its two sides."]}, "run_times": {"this_property": ["The learned potential PET-OMat, first guess at the structure, which DFT may not use (8 atoms): 8 s on 4 vCPUs (Intel Xeon).", "The learned potential PET-OMat, screening and relaxations of candidate slabs, 3 runs (at most 112 atoms): from 30 s (1 face) to 3.6 min (13 faces) on 16 vCPUs (AMD EPYC), summing to 5.0 min.", "r²SCAN relaxation in a fixed cell, 4 runs (cell with vacuum): from 57 s (32 atoms, 36 k-points, 7 steps) to 2.5 min (32 atoms, 24 k-points, 5 steps) on 16 vCPUs, summing to 6.3 min.", "r²SCAN single point, 8 runs: from 25 s (8 atoms, 1,456 k-points) to 85 s (32 atoms, 54 k-points, cell with vacuum) on 16 vCPUs, summing to 7.6 min.", "Together these used 5.0 vCPU-hours.", "These runs were for 4 cuts of its faces together."]}}